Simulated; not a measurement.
{"material": "amorphous Dy₀.₈Mg₀.₂O₁.₄ on InP", "family": "amorphous insulators on silicon, germanium and other cubic channels", "design": {"channel": "InP", "host": "Dy", "guest": "Mg", "share": 0.2, "nitrogen": 0}, "what": "one periodic stack of amorphous Dy₀.₈Mg₀.₂O₁.₄ and InP(001), with two interfaces", "formula": "Dy48In48Mg12O96P40", "method": "A stack is periodic, with two abrupt interfaces on InP(001), and has no native oxide, interlayer, hydrogen or fixed charge. Both of the channel's faces end in In. The insulator has just enough extra anions to take the electrons of the faces' cut bonds. The insulator was melted and quenched between the faces by the learned potential PET-MAD, with every mass set to 25 u, under restraints that keep the channel whole, its back bonds free of anions, the anions apart and the film unpolarised. Then r²SCAN relaxed it for up to about eight steps at one k-point, with the channel's inner planes held, and lined up the two sides by the potentials at their atoms. The insulator's edges are medians over 6 cells of the glass alone, which PET-MAD quenched and r²SCAN relaxed. They are from PBE0 with 1/ε∞ of exact exchange, in one snapshot of PET-MAD's zero-point and 300 K vibrations. The channel's edges are HSE06's at r²SCAN's lattice, with the valence edge raised as spin–orbit coupling raises r²SCAN's. The code is our DFT code, but for the channel's lattice and spin–orbit shift and the glass's ε∞, which are VASP's.", "check_against_measurements": {"summary": "This method failed its check, against internal photoemission from one group on 12 channels and photoemission from seven groups on silicon. Between channels, a change in the insulator's conduction edge over the channel's valence edge was 0.68 eV off (root mean square), where 0.5 was allowed and predicting no change gives 0.70. A change of insulator was 0.69 eV off for electrons, against 0.64, and 0.87 for holes, against 0.92. Without silica, both were about twice as far off as predicting no change. Against internal photoemission, the conduction edges of insulators other than silica lay 0.5 eV too low on silicon, on average, and 0.5 eV too high on germanium. Barriers for holes were 0.7 eV too high on average, and Al₂O₃'s and HfO₂'s on silicon 0.9 to 2.3 eV too high. Nine of the alloy channels weren't compared, SiGe among them. The channel's gap, which the barrier for electrons subtracts, is unchecked, as are the density, the permittivity and the bonds.", "properties": {}}, "known_limit": "Where our DFT code holds a lanthanide's 4f shell in the core, it uses pslibrary's PAW files with an added f projector. That projector was set by agreement with VASP, so a repeat in VASP isn't wholly independent.", "caveats": ["The potential feels no long-range field, and it sets where the ions near the interface end up, and so the interface's dipole. Melting eight pairs again in r²SCAN moved their mean barriers by up to 0.7 eV, and the standard errors leave that out.", "A stack has a gap if r²SCAN gives it over 0.3 eV at its one k-point. The others are averaged in, and the mean is unsound if they are the majority.", "The learned potential treated Dy as Y. DFT has Dy with its 4f shell in the core, so the edges leave out any 4f levels.", "By our own rule, a cell is partly crystallised if its cations' strongest Bragg peak is over half a perfect crystal's. Glassy ones have 0.15 to 0.4 of it, and some lie between.", "The hybrid's gaps of these glasses can miss those of real films by about 2 eV either way. Silica's is 9.9 eV against a measured 8.9 (Afanas'ev and Stesmans, 2000)."], "this_stack": {"electron_barrier_ev": 2.25, "hole_barrier_ev": 1.842, "r2scan_gap_at_one_k_point_ev": 1.513}, "mean_of_all_stacks": {"electron_barrier_ev": 2.198, "hole_barrier_ev": 1.894, "percent_with_a_gap": 100.0}, "partly_crystallised": false, "strongest_bragg_peak_of_the_cations": 0.169, "mean_atom_of_the_channel_faces": {"bonds_to_insulator_anions": 2.25, "bonds_to_insulator_cations": 0.188, "bonds_along_the_face": 0.0, "share_with_under_four_bonds": 0.0}, "largest_force_left_ev_angstrom": 0.029, "quench_ps": 13.8, "structure_from_learned_potential": {"lattice_angstrom": [[11.81, 0.0, 0.0], [0.0, 11.81, 0.0], [0.0, 0.0, 33.276]], "sites_fractional": [["In", 0.0095, 0.0337, 0.4511], ["In", 0.2524, 0.2375, 0.4563], ["In", 0.0211, 0.4875, 0.4449], ["In", 0.2237, 0.736, 0.443], ["In", 0.5072, 0.0779, 0.4557], ["In", 0.778, 0.2989, 0.4582], ["In", 0.5145, 0.5342, 0.4374], ["In", 0.7534, 0.7516, 0.4368], ["P", 0.1386, 0.3629, 0.3994], ["P", 0.3729, 0.1343, 0.4009], ["P", 0.1173, 0.8862, 0.4046], ["P", 0.3685, 0.636, 0.3966], ["P", 0.6333, 0.3832, 0.4031], ["P", 0.8715, 0.1428, 0.4062], ["P", 0.6215, 0.8943, 0.4054], ["P", 0.8842, 0.6153, 0.4002], ["In", 0.0006, 0.2512, 0.3566], ["In", 0.2506, 0.9995, 0.3565], ["In", 0.0007, 0.7518, 0.356], ["In", 0.2487, 0.497, 0.3547], ["In", 0.5045, 0.2564, 0.3561], ["In", 0.7542, 0.0076, 0.3584], ["In", 0.5079, 0.7622, 0.3561], ["In", 0.7535, 0.5018, 0.3543], ["P", 0.125, 0.125, 0.3105], ["P", 0.375, 0.375, 0.3105], ["P", 0.125, 0.625, 0.3105], ["P", 0.375, 0.875, 0.3105], ["P", 0.625, 0.125, 0.3105], ["P", 0.875, 0.375, 0.3105], ["P", 0.625, 0.625, 0.3105], ["P", 0.875, 0.875, 0.3105], ["In", 0.0, 0.0, 0.2662], ["In", 0.25, 0.25, 0.2662], ["In", 0.0, 0.5, 0.2662], ["In", 0.25, 0.75, 0.2662], ["In", 0.5, 0.0, 0.2662], ["In", 0.75, 0.25, 0.2662], ["In", 0.5, 0.5, 0.2662], ["In", 0.75, 0.75, 0.2662], ["P", 0.125, 0.375, 0.2218], ["P", 0.375, 0.125, 0.2218], ["P", 0.125, 0.875, 0.2218], ["P", 0.375, 0.625, 0.2218], ["P", 0.625, 0.375, 0.2218], ["P", 0.875, 0.125, 0.2218], ["P", 0.625, 0.875, 0.2218], ["P", 0.875, 0.625, 0.2218], ["In", 0.0, 0.25, 0.1775], ["In", 0.25, 0.0, 0.1775], ["In", 0.0, 0.75, 0.1775], ["In", 0.25, 0.5, 0.1775], ["In", 0.5, 0.25, 0.1775], ["In", 0.75, 0.0, 0.1775], ["In", 0.5, 0.75, 0.1775], ["In", 0.75, 0.5, 0.1775], ["P", 0.125, 0.125, 0.1331], ["P", 0.375, 0.375, 0.1331], ["P", 0.125, 0.625, 0.1331], ["P", 0.375, 0.875, 0.1331], ["P", 0.625, 0.125, 0.1331], ["P", 0.875, 0.375, 0.1331], ["P", 0.625, 0.625, 0.1331], ["P", 0.875, 0.875, 0.1331], ["In", 0.0022, 0.9924, 0.087], ["In", 0.2555, 0.2476, 0.0894], ["In", 0.0013, 0.4961, 0.0869], ["In", 0.2526, 0.7428, 0.0868], ["In", 0.5022, 0.9976, 0.089], ["In", 0.758, 0.2454, 0.0881], ["In", 0.4948, 0.5042, 0.0865], ["In", 0.7442, 0.7552, 0.0876], ["P", 0.1325, 0.3623, 0.0421], ["P", 0.3843, 0.1306, 0.0428], ["P", 0.1206, 0.8562, 0.0404], ["P", 0.3653, 0.6193, 0.0357], ["P", 0.6285, 0.3747, 0.0471], ["P", 0.8862, 0.1205, 0.0391], ["P", 0.6056, 0.8649, 0.0424], ["P", 0.8743, 0.6283, 0.0444], ["In", 0.0571, 0.2061, 0.9964], ["In", 0.264, 0.9843, 0.0076], ["In", 0.0062, 0.7154, 0.992], ["In", 0.2331, 0.4938, 0.9912], ["In", 0.522, 0.2505, 0.9985], ["In", 0.7238, 0.0132, 0.0062], ["In", 0.4776, 0.7399, 0.9823], ["In", 0.7373, 0.5128, 0.003], ["O", 0.6377, 0.0569, 0.7959], ["Mg", 0.4126, 0.4073, 0.8177], ["O", 0.4508, 0.2602, 0.7479], ["Dy", 0.0916, 0.3924, 0.7104], ["Mg", 0.3132, 0.6014, 0.7808], ["O", 0.5638, 0.1837, 0.6699], ["O", 0.7086, 0.5355, 0.5799], ["Dy", 0.9408, 0.8035, 0.7786], ["Dy", 0.0736, 0.2985, 0.5281], ["O", 0.3247, 0.7318, 0.4963], ["O", 0.3541, 0.7037, 0.834], ["Dy", 0.9007, 0.9348, 0.655], ["Dy", 0.8334, 0.0754, 0.7574], ["O", 0.4014, 0.1925, 0.496], ["Dy", 0.1639, 0.6818, 0.7062], ["O", 0.7541, 0.6162, 0.6619], ["O", 0.1159, 0.1468, 0.4839], ["O", 0.7435, 0.4845, 0.7881], ["O", 0.8323, 0.7323, 0.4914], ["O", 0.1343, 0.6039, 0.4712], ["O", 0.2905, 0.7779, 0.666], ["O", 0.446, 0.5063, 0.7719], ["Dy", 0.1097, 0.0891, 0.7249], ["Dy", 0.8465, 0.3437, 0.7661], ["O", 0.5289, 0.9779, 0.5071], ["O", 0.7948, 0.1042, 0.6396], ["O", 0.2745, 0.4394, 0.9336], ["Dy", 0.8671, 0.8437, 0.5449], ["Dy", 0.5071, 0.7941, 0.5081], ["Dy", 0.2787, 0.5362, 0.5088], ["O", 0.1311, 0.9631, 0.8836], ["Mg", 0.3336, 0.1479, 0.7488], ["O", 0.9343, 0.3658, 0.4819], ["O", 0.6713, 0.6744, 0.892], ["O", 0.3921, 0.1308, 0.9267], ["Dy", 0.3466, 0.0855, 0.5521], ["O", 0.7089, 0.4134, 0.5063], ["O", 0.9626, 0.2002, 0.728], ["O", 0.4193, 0.5011, 0.6449], ["Mg", 0.6656, 0.0552, 0.6804], ["O", 0.2649, 0.0354, 0.6154], ["O", 0.2665, 0.53, 0.5746], ["O", 0.814, 0.4216, 0.9565], ["O", 0.8108, 0.9218, 0.8009], ["O", 0.3786, 0.8988, 0.9658], ["Dy", 0.4023, 0.8597, 0.7158], ["O", 0.5047, 0.0688, 0.5925], ["O", 0.7587, 0.8379, 0.6274], ["Dy", 0.344, 0.3746, 0.6021], ["O", 0.0453, 0.2995, 0.6572], ["Dy", 0.2888, 0.864, 0.8085], ["Mg", 0.5931, 0.2752, 0.7188], ["O", 0.021, 0.373, 0.7937], ["O", 0.2411, 0.5153, 0.7248], ["Dy", 0.6715, 0.781, 0.6834], ["Dy", 0.5904, 0.8852, 0.5966], ["O", 0.0669, 0.1738, 0.8487], ["Dy", 0.1837, 0.2741, 0.8086], ["Dy", 0.1345, 0.178, 0.6215], ["O", 0.4411, 0.4648, 0.8726], ["Dy", 0.6454, 0.8665, 0.7776], ["O", 0.7422, 0.3511, 0.6291], ["O", 0.5814, 0.443, 0.7053], ["O", 0.936, 0.45, 0.8657], ["Mg", 0.8578, 0.0901, 0.581], ["Dy", 0.7599, 0.0578, 0.8494], ["O", 0.6032, 0.1493, 0.8786], ["O", 0.2814, 0.7547, 0.7536], ["O", 0.3126, 0.2668, 0.655], ["O", 0.148, 0.0699, 0.9659], ["O", 0.2092, 0.3756, 0.4932], ["O", 0.7421, 0.9764, 0.5608], ["Dy", 0.7655, 0.5688, 0.8461], ["Mg", 0.2649, 0.8122, 0.5448], ["O", 0.6097, 0.6123, 0.9778], ["O", 0.2332, 0.0725, 0.7921], ["Dy", 0.295, 0.5817, 0.8821], ["O", 0.2219, 0.9646, 0.536], ["O", 0.1841, 0.742, 0.5898], ["Dy", 0.0498, 0.547, 0.8207], ["O", 0.6864, 0.4346, 0.8822], ["Mg", 0.934, 0.2823, 0.8468], ["Dy", 0.7742, 0.8228, 0.9124], ["Dy", 0.5675, 0.5319, 0.919], ["O", 0.9037, 0.4288, 0.7109], ["O", 0.6401, 0.1432, 0.9705], ["O", 0.641, 0.1829, 0.4793], ["Dy", 0.8131, 0.3856, 0.5667], ["Dy", 0.3728, 0.675, 0.6171], ["Dy", 0.6101, 0.5821, 0.7577], ["O", 0.9551, 0.964, 0.5043], ["O", 0.6048, 0.6631, 0.4687], ["O", 0.3648, 0.2542, 0.838], ["Dy", 0.2858, 0.9881, 0.9153], ["O", 0.9401, 0.7602, 0.9374], ["O", 0.6894, 0.921, 0.9552], ["O", 0.5111, 0.3291, 0.5777], ["Dy", 0.5197, 0.7674, 0.863], ["Mg", 0.7622, 0.6785, 0.6057], ["Dy", 0.7217, 0.6061, 0.5181], ["Dy", 0.1544, 0.8867, 0.6306], ["Dy", 0.0091, 0.0972, 0.9063], ["Dy", 0.616, 0.5035, 0.6416], ["O", 0.9084, 0.6802, 0.5776], ["Dy", 0.9816, 0.4475, 0.9299], ["O", 0.4229, 0.8067, 0.5685], ["O", 0.0288, 0.6394, 0.7546], ["O", 0.7884, 0.7251, 0.7379], ["O", 0.893, 0.9515, 0.8856], ["O", 0.539, 0.9379, 0.6686], ["O", 0.0307, 0.272, 0.94], ["Dy", 0.0317, 0.7958, 0.8767], ["O", 0.6536, 0.7576, 0.5488], ["O", 0.0041, 0.9889, 0.7635], ["Mg", 0.6695, 0.0763, 0.5243], ["O", 0.5561, 0.7028, 0.6324], ["O", 0.7616, 0.9512, 0.7099], ["O", 0.5306, 0.3486, 0.9453], ["O", 0.4365, 0.6812, 0.9195], ["O", 0.7456, 0.2079, 0.5568], ["Dy", 0.8663, 0.2665, 0.6724], ["O", 0.4495, 0.4765, 0.4926], ["O", 0.2385, 0.2423, 0.5692], ["O", 0.839, 0.1966, 0.8083], ["O", 0.0651, 0.5625, 0.6639], ["O", 0.2032, 0.2587, 0.7421], ["Dy", 0.6292, 0.2085, 0.6086], ["O", 0.4023, 0.9443, 0.8657], ["O", 0.1, 0.8452, 0.8163], ["Mg", 0.0884, 0.0181, 0.8189], ["O", 0.637, 0.9138, 0.875], ["O", 0.9143, 0.6921, 0.8354], ["Dy", 0.385, 0.3066, 0.9049], ["Dy", 0.0614, 0.5891, 0.5968], ["O", 0.9827, 0.9397, 0.5921], ["Dy", 0.4029, 0.0934, 0.6552], ["O", 0.9946, 0.4301, 0.568], ["O", 0.5489, 0.7502, 0.7307], ["O", 0.3104, 0.0303, 0.7083], ["O", 0.079, 0.564, 0.9718], ["Mg", 0.0692, 0.0234, 0.5408], ["Dy", 0.903, 0.6121, 0.7006], ["Dy", 0.5551, 0.0251, 0.9237], ["O", 0.8501, 0.1924, 0.8909], ["O", 0.7446, 0.2233, 0.7244], ["O", 0.0637, 0.0393, 0.6637], ["O", 0.0079, 0.1634, 0.5695], ["Dy", 0.5387, 0.3268, 0.5127], ["O", 0.2393, 0.4757, 0.8208], ["O", 0.45, 0.9304, 0.7801], ["Dy", 0.7097, 0.2863, 0.9174], ["Dy", 0.3903, 0.4113, 0.7105], ["Dy", 0.4804, 0.0867, 0.8254], ["O", 0.623, 0.7029, 0.8115], ["O", 0.024, 0.7996, 0.6769], ["O", 0.1196, 0.6314, 0.8766]]}, "structure_after_r2scan": {"lattice_angstrom": [[11.81, 0.0, 0.0], [0.0, 11.81, 0.0], [0.0, 0.0, 33.276]], "sites_fractional": [["In", 0.0048, 0.0379, 0.4541], ["In", 0.2514, 0.2404, 0.4578], ["In", 0.0257, 0.4856, 0.4461], ["In", 0.2252, 0.7369, 0.443], ["In", 0.5033, 0.0813, 0.4569], ["In", 0.7771, 0.3041, 0.4583], ["In", 0.5176, 0.536, 0.4384], ["In", 0.7508, 0.7532, 0.4371], ["P", 0.1402, 0.3634, 0.3994], ["P", 0.3715, 0.1362, 0.4017], ["P", 0.1151, 0.8888, 0.4062], ["P", 0.37, 0.6367, 0.3968], ["P", 0.6345, 0.3854, 0.4029], ["P", 0.8701, 0.1442, 0.4066], ["P", 0.6202, 0.8944, 0.4046], ["P", 0.8842, 0.6156, 0.4017], ["In", 0.001, 0.2512, 0.3572], ["In", 0.2501, 0.9991, 0.3575], ["In", 0.0006, 0.7523, 0.3573], ["In", 0.2499, 0.4979, 0.3551], ["In", 0.5051, 0.2569, 0.357], ["In", 0.7543, 0.0071, 0.3588], ["In", 0.5089, 0.7623, 0.3562], ["In", 0.7553, 0.5037, 0.3547], ["P", 0.125, 0.125, 0.3105], ["P", 0.375, 0.375, 0.3105], ["P", 0.125, 0.625, 0.3105], ["P", 0.375, 0.875, 0.3105], ["P", 0.625, 0.125, 0.3105], ["P", 0.875, 0.375, 0.3105], ["P", 0.625, 0.625, 0.3105], ["P", 0.875, 0.875, 0.3105], ["In", 0.0, 0.0, 0.2662], ["In", 0.25, 0.25, 0.2662], ["In", 0.0, 0.5, 0.2662], ["In", 0.25, 0.75, 0.2662], ["In", 0.5, 0.0, 0.2662], ["In", 0.75, 0.25, 0.2662], ["In", 0.5, 0.5, 0.2662], ["In", 0.75, 0.75, 0.2662], ["P", 0.125, 0.375, 0.2218], ["P", 0.375, 0.125, 0.2218], ["P", 0.125, 0.875, 0.2218], ["P", 0.375, 0.625, 0.2218], ["P", 0.625, 0.375, 0.2218], ["P", 0.875, 0.125, 0.2218], ["P", 0.625, 0.875, 0.2218], ["P", 0.875, 0.625, 0.2218], ["In", 0.0, 0.25, 0.1775], ["In", 0.25, 0.0, 0.1775], ["In", 0.0, 0.75, 0.1775], ["In", 0.25, 0.5, 0.1775], ["In", 0.5, 0.25, 0.1775], ["In", 0.75, 0.0, 0.1775], ["In", 0.5, 0.75, 0.1775], ["In", 0.75, 0.5, 0.1775], ["P", 0.125, 0.125, 0.1331], ["P", 0.375, 0.375, 0.1331], ["P", 0.125, 0.625, 0.1331], ["P", 0.375, 0.875, 0.1331], ["P", 0.625, 0.125, 0.1331], ["P", 0.875, 0.375, 0.1331], ["P", 0.625, 0.625, 0.1331], ["P", 0.875, 0.875, 0.1331], ["In", 0.0001, 0.9944, 0.0863], ["In", 0.254, 0.2486, 0.0891], ["In", 0.0004, 0.4967, 0.0869], ["In", 0.2514, 0.7441, 0.0863], ["In", 0.5001, 0.9989, 0.0888], ["In", 0.7572, 0.2459, 0.0874], ["In", 0.4943, 0.5043, 0.0862], ["In", 0.7426, 0.7563, 0.0876], ["P", 0.1291, 0.3625, 0.0419], ["P", 0.3818, 0.1315, 0.042], ["P", 0.1178, 0.8571, 0.0396], ["P", 0.3641, 0.6197, 0.0354], ["P", 0.6267, 0.3742, 0.0461], ["P", 0.8825, 0.1201, 0.0374], ["P", 0.6013, 0.8631, 0.0423], ["P", 0.8723, 0.6281, 0.0445], ["In", 0.0528, 0.2097, 0.995], ["In", 0.2597, 0.9868, 0.0065], ["In", 0.003, 0.7143, 0.9918], ["In", 0.229, 0.494, 0.9913], ["In", 0.5192, 0.2497, 0.9973], ["In", 0.7167, 0.012, 0.0054], ["In", 0.4759, 0.7406, 0.9818], ["In", 0.7354, 0.5138, 0.0024], ["O", 0.6352, 0.0512, 0.7961], ["Mg", 0.4036, 0.4102, 0.8186], ["O", 0.4438, 0.2503, 0.7446], ["Dy", 0.0834, 0.3838, 0.7192], ["Mg", 0.3047, 0.5978, 0.7801], ["O", 0.5635, 0.1827, 0.6688], ["O", 0.6966, 0.5315, 0.5799], ["Dy", 0.9373, 0.7998, 0.7783], ["Dy", 0.0707, 0.2991, 0.5296], ["O", 0.3257, 0.7342, 0.4964], ["O", 0.3482, 0.7028, 0.8349], ["Dy", 0.8975, 0.9354, 0.6558], ["Dy", 0.8293, 0.0707, 0.7587], ["O", 0.4002, 0.1928, 0.4974], ["Dy", 0.1552, 0.6794, 0.7052], ["O", 0.7467, 0.613, 0.6623], ["O", 0.1143, 0.15, 0.4848], ["O", 0.7368, 0.4834, 0.7868], ["O", 0.8298, 0.7466, 0.4916], ["O", 0.1352, 0.6064, 0.4713], ["O", 0.2876, 0.7739, 0.6654], ["O", 0.4375, 0.5022, 0.7713], ["Dy", 0.1019, 0.0836, 0.7245], ["Dy", 0.8373, 0.3384, 0.7676], ["O", 0.5399, 0.9745, 0.5047], ["O", 0.7922, 0.1033, 0.6404], ["O", 0.2736, 0.4397, 0.9339], ["Dy", 0.8513, 0.8487, 0.5477], ["Dy", 0.5092, 0.7937, 0.5094], ["Dy", 0.2819, 0.5383, 0.5085], ["O", 0.1255, 0.9585, 0.8834], ["Mg", 0.3277, 0.1381, 0.7493], ["O", 0.9356, 0.3652, 0.4818], ["O", 0.6669, 0.6716, 0.8911], ["O", 0.3872, 0.1322, 0.9266], ["Dy", 0.3375, 0.0905, 0.5543], ["O", 0.7102, 0.4168, 0.5062], ["O", 0.9568, 0.1957, 0.7298], ["O", 0.4173, 0.4989, 0.6459], ["Mg", 0.6637, 0.0556, 0.6819], ["O", 0.2598, 0.0406, 0.6164], ["O", 0.2863, 0.5353, 0.5736], ["O", 0.8088, 0.4256, 0.9543], ["O", 0.8076, 0.9167, 0.8016], ["O", 0.3727, 0.8999, 0.9644], ["Dy", 0.3973, 0.8556, 0.7154], ["O", 0.4939, 0.0683, 0.5939], ["O", 0.7565, 0.8375, 0.6275], ["Dy", 0.3468, 0.3754, 0.6018], ["O", 0.0449, 0.3008, 0.6623], ["Dy", 0.2847, 0.8606, 0.8081], ["Mg", 0.5885, 0.2721, 0.718], ["O", 0.0219, 0.3713, 0.7893], ["O", 0.2317, 0.5092, 0.7237], ["Dy", 0.67, 0.7792, 0.6839], ["Dy", 0.5824, 0.8889, 0.5986], ["O", 0.0615, 0.1693, 0.8496], ["Dy", 0.1808, 0.2648, 0.8102], ["Dy", 0.1335, 0.1856, 0.6241], ["O", 0.4368, 0.4669, 0.8728], ["Dy", 0.6425, 0.8616, 0.7775], ["O", 0.7397, 0.3471, 0.6292], ["O", 0.5756, 0.4388, 0.7059], ["O", 0.9324, 0.443, 0.8637], ["Mg", 0.8571, 0.0919, 0.5822], ["Dy", 0.7551, 0.0519, 0.8502], ["O", 0.5989, 0.1463, 0.8779], ["O", 0.2759, 0.7514, 0.7533], ["O", 0.3129, 0.2685, 0.6553], ["O", 0.1433, 0.0719, 0.9644], ["O", 0.2035, 0.38, 0.4937], ["O", 0.7301, 0.9844, 0.5647], ["Dy", 0.7585, 0.5689, 0.8444], ["Mg", 0.2622, 0.8123, 0.5454], ["O", 0.6092, 0.6145, 0.9769], ["O", 0.2322, 0.0672, 0.795], ["Dy", 0.2894, 0.5817, 0.8829], ["O", 0.2155, 0.9652, 0.5377], ["O", 0.1743, 0.742, 0.5895], ["Dy", 0.0452, 0.5424, 0.8206], ["O", 0.6817, 0.4317, 0.8806], ["Mg", 0.9273, 0.2747, 0.8491], ["Dy", 0.7681, 0.8188, 0.913], ["Dy", 0.5656, 0.5302, 0.9188], ["O", 0.8934, 0.4216, 0.7123], ["O", 0.6353, 0.1413, 0.9691], ["O", 0.6399, 0.1863, 0.4786], ["Dy", 0.8086, 0.3866, 0.5678], ["Dy", 0.3724, 0.6717, 0.6169], ["Dy", 0.6003, 0.5775, 0.7568], ["O", 0.9379, 0.9801, 0.5078], ["O", 0.608, 0.6623, 0.4707], ["O", 0.3605, 0.2547, 0.8379], ["Dy", 0.2821, 0.9889, 0.9145], ["O", 0.9333, 0.7532, 0.9371], ["O", 0.6801, 0.9173, 0.955], ["O", 0.5115, 0.3243, 0.5782], ["Dy", 0.5153, 0.7643, 0.8631], ["Mg", 0.7391, 0.6796, 0.6053], ["Dy", 0.7317, 0.6095, 0.5199], ["Dy", 0.1534, 0.8884, 0.6319], ["Dy", 0.0045, 0.0917, 0.9074], ["Dy", 0.6131, 0.4962, 0.6421], ["O", 0.8858, 0.6739, 0.5735], ["Dy", 0.9776, 0.4515, 0.9286], ["O", 0.4211, 0.8073, 0.5689], ["O", 0.0237, 0.6337, 0.7541], ["O", 0.7834, 0.7246, 0.7383], ["O", 0.8883, 0.9462, 0.8865], ["O", 0.5363, 0.937, 0.6687], ["O", 0.0245, 0.2754, 0.9388], ["Dy", 0.0253, 0.7906, 0.8766], ["O", 0.6553, 0.7593, 0.5508], ["O", 0.0004, 0.9849, 0.7646], ["Mg", 0.6786, 0.0764, 0.5215], ["O", 0.5558, 0.7022, 0.6313], ["O", 0.7577, 0.9483, 0.7107], ["O", 0.5288, 0.3477, 0.9441], ["O", 0.4339, 0.681, 0.9195], ["O", 0.7481, 0.21, 0.5554], ["Dy", 0.8645, 0.2633, 0.6735], ["O", 0.4475, 0.4711, 0.4912], ["O", 0.2347, 0.2473, 0.5698], ["O", 0.834, 0.1925, 0.8096], ["O", 0.0444, 0.5773, 0.662], ["O", 0.197, 0.2479, 0.7441], ["Dy", 0.6298, 0.1997, 0.6076], ["O", 0.4019, 0.945, 0.8663], ["O", 0.0959, 0.839, 0.8164], ["Mg", 0.0849, 0.0119, 0.8201], ["O", 0.6332, 0.9099, 0.875], ["O", 0.9109, 0.6876, 0.8347], ["Dy", 0.3815, 0.3078, 0.905], ["Dy", 0.0427, 0.5989, 0.5965], ["O", 0.9754, 0.9366, 0.5926], ["Dy", 0.4001, 0.0946, 0.6563], ["O", 0.9914, 0.434, 0.5686], ["O", 0.5442, 0.7473, 0.7304], ["O", 0.302, 0.0241, 0.7077], ["O", 0.0764, 0.5642, 0.9713], ["Mg", 0.0616, 0.0203, 0.5445], ["Dy", 0.8923, 0.6011, 0.7024], ["Dy", 0.5482, 0.0229, 0.9228], ["O", 0.8445, 0.1851, 0.8919], ["O", 0.7396, 0.2179, 0.7252], ["O", 0.0568, 0.0455, 0.6624], ["O", 0.008, 0.1651, 0.5725], ["Dy", 0.5409, 0.327, 0.5135], ["O", 0.2336, 0.4761, 0.8217], ["O", 0.4449, 0.9283, 0.7794], ["Dy", 0.7057, 0.2846, 0.9167], ["Dy", 0.3829, 0.4053, 0.7086], ["Dy", 0.4767, 0.0843, 0.8249], ["O", 0.6172, 0.6981, 0.8113], ["O", 0.0309, 0.8137, 0.6787], ["O", 0.1106, 0.6241, 0.878]]}, "definitions": "The barrier for holes is the channel's valence edge less the insulator's, and that for electrons is the insulator's conduction edge less the channel's. By our own rule, the glass's valence edge passes over one filled level for every 20 anions, which in oxides usually puts it 0.2 to 0.7 eV under the highest, and with nitrogen can put it further. Its conduction edge passes over up to as many empty levels that are spread over fewer than ten atoms.", "run_times": ["r²SCAN and HSE06 on the channel's crystal in our DFT code (8 atoms): 28 s on 16 vCPUs (AMD EPYC).", "melt, quench and vibrations of the glass with PET-MAD, 6 runs (96 atoms): 2,315 to 2,962 s each on 4 vCPUs (AMD EPYC).", "r²SCAN relaxation of the glass in our DFT code, 6 runs (96 atoms): 80 to 726 s each on 16 vCPUs (AMD EPYC, Intel Xeon).", "levels of the glass in our DFT code, once with HSE06 and twice with dielectric-dependent PBE0, 6 runs (96 atoms): 178 to 301 s each on 16 vCPUs (AMD EPYC, Intel Xeon).", "melt and quench of the insulator on the channel with PET-MAD, 10 runs (244 atoms): 719 to 1,445 s each on 16 vCPUs (AMD EPYC, Intel Xeon).", "r²SCAN relaxation of the stack in our DFT code, 10 runs (244 atoms): 234 to 783 s each on 16 vCPUs (AMD EPYC, Intel Xeon)."]}